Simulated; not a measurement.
{"formula": "BaNiGe", "space_group": "Pnma", "property": "Raman spectrum", "method": {"name": "harmonic modes at Γ, from force constants by perturbation theory in r²SCAN", "program": "The DFT code, with our own scripts for the modes and their symmetries", "known_error": "In our tests on 8 metals, half of 23 measured Raman lines were met within 2.1%, but three were 13 to 15% off."}, "notes": ["Only a few kinds of bond are examined in naming a mode's motion, so it may also stretch others.", "The lines' areas aren't calculated.", "The k-points can move a metal's low modes far: in our tests a denser mesh raised one by half in one metal, and made a large imaginary one real in another."], "caution": "Some of these results are doubtful; see the notes after them.", "values": {"lines_allowed_by_symmetry": 18, "strongest_line_cm-1": null, "strongest_line_percent_of_area": null, "strongest_line_efficiency_1e-9_per_cm_per_sr": null, "total_efficiency_1e-9_per_cm_per_sr": null, "lines": [{"frequency_cm-1": 44, "symmetry": "B3g", "kinetic_energy_and_motion": "Ba 100%"}, {"frequency_cm-1": 49, "symmetry": "B1g", "kinetic_energy_and_motion": "Ba 96%"}, {"frequency_cm-1": 51, "symmetry": "Ag", "kinetic_energy_and_motion": "Ba 57%, Ge 36%"}, {"frequency_cm-1": 67, "symmetry": "B2g", "kinetic_energy_and_motion": "Ba 65%, Ni 20%, Ge 15%"}, {"frequency_cm-1": 79, "symmetry": "Ag", "kinetic_energy_and_motion": "Ba 68%, Ge 31%"}, {"frequency_cm-1": 85, "symmetry": "B2g", "kinetic_energy_and_motion": "Ba 60%, Ge 39%"}, {"frequency_cm-1": 93, "symmetry": "B2g", "kinetic_energy_and_motion": "Ba 62%, Ge 37%"}, {"frequency_cm-1": 97, "symmetry": "Ag", "kinetic_energy_and_motion": "Ba 70%, Ge 24%"}, {"frequency_cm-1": 124, "symmetry": "B3g", "kinetic_energy_and_motion": "Ge 67%, Ni 33%"}, {"frequency_cm-1": 126, "symmetry": "B1g", "kinetic_energy_and_motion": "Ge 64%, Ni 32%"}, {"frequency_cm-1": 130, "symmetry": "Ag", "kinetic_energy_and_motion": "Ni 80%, Ge 18%"}, {"frequency_cm-1": 135, "symmetry": "B2g", "kinetic_energy_and_motion": "Ni 74%, Ge 16%"}, {"frequency_cm-1": 165, "symmetry": "B2g", "kinetic_energy_and_motion": "Ge 62%, Ni 36%"}, {"frequency_cm-1": 173, "symmetry": "Ag", "kinetic_energy_and_motion": "Ge 55%, Ni 43%"}, {"frequency_cm-1": 229, "symmetry": "B2g", "kinetic_energy_and_motion": "Ni 68%, Ge 31%; stretches Ni–Ge"}, {"frequency_cm-1": 235, "symmetry": "Ag", "kinetic_energy_and_motion": "Ni 63%, Ge 36%; stretches Ni–Ge"}, {"frequency_cm-1": 312, "symmetry": "B3g", "kinetic_energy_and_motion": "Ni 67%, Ge 33%; stretches Ni–Ge"}, {"frequency_cm-1": 313, "symmetry": "B1g", "kinetic_energy_and_motion": "Ni 67%, Ge 33%; stretches Ni–Ge"}], "optical_modes_by_where_symmetry_allows_them": {"Raman": "6Ag + 3B1g + 6B2g + 3B3g", "infrared": "5B1u + 2B2u + 5B3u", "neither Raman nor infrared": "3Au"}}, "structure": {"cell": {"a": 6.014, "b": 4.175, "c": 12.05}, "sites": [["Ba", "4c", 0.1184, 0.25, 0.1484], ["Ni", "4c", 0.0944, 0.25, 0.4594], ["Ge", "4c", 0.3716, 0.25, 0.8811]], "relaxed_in": "r²SCAN", "starting_structure": "a measured one from the Crystallography Open Database"}, "ground_state": {"method": "r²SCAN", "program": "dft", "energy_above_hull_meV_per_atom": 0, "magnetic_order": "none"}, "notes_on_the_results": {"notes": ["In r²SCAN the crystal has no gap, so any laser would be in resonance.", "A separate calculation of its harmonic spectrum, by frozen waves, found no imaginary mode at its own wavevectors."]}, "run_times": {"this_property": ["r²SCAN DFPT Γ-point phonons with their ground state (12 atoms, 288 k-points): 31 min on 16 vCPUs (AMD EPYC)."]}}